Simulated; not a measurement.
{"formula": "Co4GeN", "space_group": "C2/c", "property": "electric field gradients and quadrupole couplings", "method": {"name": "r²SCAN", "program": "dft", "known_error": "In our tests on 74 crystals, none a known magnet or with a U, 83 quadrupole couplings lay typically 10% from the measured ones, but small ones can be far off, and in four salts with nearly degenerate d orbitals Fe's Mössbauer splittings were mostly 1.6 to 3 times too large."}, "notes": ["The gradients are for atoms at rest. Vzz is the tensor's principal value of largest size. A coupling is the size of eQVzz/h, for the isotope's tabulated quadrupole moment Q (Stone, IAEA, INDC(NDS)-0833, 2021). A site's number counts its element's sites in the structure's order.", "The gradients are those of the magnetic state, whose order, uneven filling of the orbitals or slight distortion can give a site a gradient or an asymmetry that the structure's symmetry forbids. Where it makes a site's atoms differ, the largest is given. An NQR line leaves out the hyperfine field of that order, which would split it.", "The remaining notes are on the crystal's structure and ground state.", "r²SCAN can give a metal moments that are too large, or that the real one lacks, and can choose the wrong order.", "r²SCAN puts the magnetic metals Cr, Fe and Co too low in energy beside many of their compounds, so this crystal's energy above the hull may be too high."], "caution": "Some of these results are doubtful; see the notes after them.", "values": {"sites": {"Co1": {"Vzz_1e21_V_per_m2": -4.53, "asymmetry": 0.7, "Vzz_axis": "at 34° to its shortest bond (to N)", "isotope": "59Co", "quadrupole_coupling_size_MHz": 46.0, "highest_NQR_line_MHz": 9.36}, "Co2": {"Vzz_1e21_V_per_m2": -1.13, "asymmetry": 0.45, "Vzz_axis": "at 69° to its shortest bond (to N)", "isotope": "59Co", "quadrupole_coupling_size_MHz": 11.5, "highest_NQR_line_MHz": 2.41}, "Ge": {"Vzz_1e21_V_per_m2": 7.43, "asymmetry": 0.25, "isotope": "73Ge", "quadrupole_coupling_size_MHz": 35.2, "highest_NQR_line_MHz": 5.84}, "N": {"Vzz_1e21_V_per_m2": -1.15, "asymmetry": 0.59, "isotope": "14N", "quadrupole_coupling_size_MHz": 0.567, "highest_NQR_line_MHz": 0.51}}}, "structure": {"cell": {"a": 11.422, "b": 4.542, "c": 5.108, "beta": 107.6}, "sites": [["Co", "8f", 0.094, 0.0943, 0.9385], ["Co", "8f", 0.1891, 0.4364, 0.6618], ["Ge", "4e", 0, 0.3646, 0.25], ["N", "4c", 0.25, 0.25, 0]], "relaxed_in": "r²SCAN", "starting_structure": "a calculated one from the Alexandria database"}, "ground_state": {"method": "r²SCAN", "program": "dft", "energy_above_hull_meV_per_atom": 173, "magnetic_order": "antiferromagnetic"}, "notes_on_the_results": {"notes": ["By Löwdin's projections, Co1's d orbitals hold 7.85 electrons, and dxy + dx²−y² − (dxz + dyz)/2 − dz² is −0.02, with z along the axis of Vzz; Co2's d orbitals hold 7.84 electrons, and dxy + dx²−y² − (dxz + dyz)/2 − dz² is −0.19, with z along the axis of Vzz. These counts move charge from anions to cations, so they compare only between sites with like neighbours, and to about 0.03 electron. A positive imbalance makes Vzz more positive, but uneven p orbitals, which aren't counted, often outweigh it.", "At Ge and N, a coarser mesh of k-points may change the gradient by up to a quarter, or by 0.04 × 10²¹ V/m² where it is small."]}, "run_times": {"this_property": ["r²SCAN single point with electric field gradients, 2 runs (12 atoms, spin-polarised): 3.1 min (1,620 k-points) and 3.4 min (768 k-points) on 16 vCPUs.", "r²SCAN single point (12 atoms, 768 k-points, spin-polarised): 1.9 min on 16 vCPUs (AMD EPYC).", "Together these used 2.2 vCPU-hours."]}}